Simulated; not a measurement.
{"material": "amorphous Nb₀.₅Sn₀.₅O₁.₃₇N₀.₅₉ on GaN", "family": "amorphous insulators on GaN and silicon carbide", "design": {"channel": "GaN", "host": "Sn", "guest": "Nb", "share": 0.5, "nitrogen": 0.3}, "what": "one periodic stack of amorphous Nb₀.₅Sn₀.₅O₁.₃₇N₀.₅₉ and GaN(0001), with two interfaces", "formula": "Ga120Nb19Sn19H18N145O57", "method": "Quenched from the melt with the learned potential PET-MAD, and partly relaxed in r²SCAN with the channel's inner planes held. The barriers use this stack's line-up, HSE06 edges for the channel, and dielectric-dependent PBE0 edges for the vibrating glass. The channel is two mirrored halves, whose backs are capped with hydrogen and face each other across a gap.", "check_against_measurements": {"summary": "Barriers for holes were compared with 18 photoemission values from three groups, mostly of simple oxides on GaN. A change of insulator within one group's values was 0.63 eV off, against 1.03 eV for predicting no change, but among the metal oxides alone it was hardly better than predicting no change. Barriers for electrons failed the same check (1.6 eV off, no better than no change), and oxynitrides, the interface's own dipole and the other properties are unchecked.", "properties": {"barrier for holes": {"bar": "missed, with an error in a change of 0.63 eV, where 0.5 was allowed and predicting no change gives 1.03", "least_change_taken_as_resolved": "0.65 eV"}}, "failed": {"barrier for electrons": "an error in a change of 1.63 eV, against a bar of 0.50 and 1.60 for predicting no change"}}, "known_limit": "Against 12 measured cases on GaN and SiC, ten of this method's conduction edges were within about 0.8 eV, as often high as low. MgO's was about 3 eV too low, and that of an oxide of Al and Ti 1.5 eV too high. So a change in the barrier for electrons between insulators was no better than predicting none.", "caveats": ["By our own rule, a cell is partly crystallised if its cations' strongest Bragg peak is over half a perfect crystal's. Glassy ones have 0.15 to 0.4 of it, and some lie between.", "The hybrid's gaps of these glasses can miss those of real films by about 2 eV either way. Silica's is 9.9 eV against a measured 8.9 (Afanas'ev and Stesmans, 2000), and MgO's barriers on GaN are 2.3 eV for holes and 0.1 for electrons, against a measured 1.2 and 2.8 (Supardan and colleagues, 2019)."], "quench_ps": 13.8, "partly_crystallised": false, "strongest_bragg_peak_of_the_cations": 0.302, "barriers_ev": {"electrons": 0.001, "holes": 0.078}, "r2scan_gap_at_one_k_point_ev": 1.592, "largest_force_left_ev_angstrom": 0.815, "structure_from_learned_potential": {"lattice_angstrom": [[9.567, 5.524, 0.0], [-9.567, 5.524, 0.0], [0.0, 0.0, 46.934]], "sites_fractional": [["Ga", 0.0051, 0.5058, 0.5978], ["Ga", 0.1658, 0.8356, 0.5944], ["Ga", 0.0009, 0.9999, 0.599], ["Ga", 0.1646, 0.333, 0.5987], ["Ga", 0.3373, 0.6679, 0.5948], ["Ga", 0.3322, 0.1653, 0.5977], ["Ga", 0.4963, 0.495, 0.6005], ["Ga", 0.6686, 0.8341, 0.5963], ["Ga", 0.5004, 0.0029, 0.5946], ["Ga", 0.6693, 0.3356, 0.6008], ["Ga", 0.8302, 0.6657, 0.5982], ["Ga", 0.8333, 0.1703, 0.5993], ["N", 0.1697, 0.6697, 0.5828], ["N", 0.3333, 0.0015, 0.583], ["N", 0.1649, 0.1655, 0.5843], ["N", 0.3341, 0.4985, 0.5845], ["N", 0.5038, 0.8359, 0.583], ["N", 0.5015, 0.3321, 0.5852], ["N", 0.6611, 0.6632, 0.5847], ["N", 0.8361, 0.0042, 0.585], ["N", 0.669, 0.1718, 0.5842], ["N", 0.8352, 0.5021, 0.5848], ["N", 0.9961, 0.8317, 0.5838], ["N", 0.9989, 0.335, 0.5848], ["Ga", 0.1664, 0.6663, 0.5416], ["Ga", 0.3335, 0.001, 0.5416], ["Ga", 0.1662, 0.1663, 0.5428], ["Ga", 0.3339, 0.4988, 0.5427], ["Ga", 0.5008, 0.8336, 0.5416], ["Ga", 0.5009, 0.3334, 0.5434], ["Ga", 0.6653, 0.6653, 0.5428], ["Ga", 0.8345, 0.0015, 0.5429], ["Ga", 0.6682, 0.169, 0.5427], ["Ga", 0.8332, 0.5, 0.5431], ["Ga", 0.9985, 0.833, 0.5423], ["Ga", 0.9999, 0.3333, 0.543], ["N", 0.0, 0.5, 0.5288], ["N", 0.1667, 0.8333, 0.5288], ["N", 0.0, 0.0, 0.5288], ["N", 0.1667, 0.3333, 0.5288], ["N", 0.3333, 0.6667, 0.5288], ["N", 0.3333, 0.1667, 0.5288], ["N", 0.5, 0.5, 0.5288], ["N", 0.6667, 0.8333, 0.5288], ["N", 0.5, 0.0, 0.5288], ["N", 0.6667, 0.3333, 0.5288], ["N", 0.8333, 0.6667, 0.5288], ["N", 0.8333, 0.1667, 0.5288], ["Ga", 0.0, 0.5, 0.4871], ["Ga", 0.1667, 0.8333, 0.4871], ["Ga", 0.0, 0.0, 0.4871], ["Ga", 0.1667, 0.3333, 0.4871], ["Ga", 0.3333, 0.6667, 0.4871], ["Ga", 0.3333, 0.1667, 0.4871], ["Ga", 0.5, 0.5, 0.4871], ["Ga", 0.6667, 0.8333, 0.4871], ["Ga", 0.5, 0.0, 0.4871], ["Ga", 0.6667, 0.3333, 0.4871], ["Ga", 0.8333, 0.6667, 0.4871], ["Ga", 0.8333, 0.1667, 0.4871], ["N", 0.1667, 0.6667, 0.4735], ["N", 0.3333, 1.0, 0.4735], ["N", 0.1667, 0.1667, 0.4735], ["N", 0.3333, 0.5, 0.4735], ["N", 0.5, 0.8333, 0.4735], ["N", 0.5, 0.3333, 0.4735], ["N", 0.6667, 0.6667, 0.4735], ["N", 0.8333, 1.0, 0.4735], ["N", 0.6667, 0.1667, 0.4735], ["N", 0.8333, 0.5, 0.4735], ["N", 0.0, 0.8333, 0.4735], ["N", 1.0, 0.3333, 0.4735], ["Ga", 0.1667, 0.6667, 0.4318], ["Ga", 0.3333, 1.0, 0.4318], ["Ga", 0.1667, 0.1667, 0.4318], ["Ga", 0.3333, 0.5, 0.4318], ["Ga", 0.5, 0.8333, 0.4318], ["Ga", 0.5, 0.3333, 0.4318], ["Ga", 0.6667, 0.6667, 0.4318], ["Ga", 0.8333, 1.0, 0.4318], ["Ga", 0.6667, 0.1667, 0.4318], ["Ga", 0.8333, 0.5, 0.4318], ["Ga", 0.0, 0.8333, 0.4318], ["Ga", 1.0, 0.3333, 0.4318], ["N", 0.0, 0.5, 0.4182], ["N", 0.1667, 0.8333, 0.4182], ["N", 0.0, 0.0, 0.4182], ["N", 0.1667, 0.3333, 0.4182], ["N", 0.3333, 0.6667, 0.4182], ["N", 0.3333, 0.1667, 0.4182], ["N", 0.5, 0.5, 0.4182], ["N", 0.6667, 0.8333, 0.4182], ["N", 0.5, 0.0, 0.4182], ["N", 0.6667, 0.3333, 0.4182], ["N", 0.8333, 0.6667, 0.4182], ["N", 0.8333, 0.1667, 0.4182], ["Ga", 0.0, 0.5, 0.3765], ["Ga", 0.1667, 0.8333, 0.3765], ["Ga", 0.0, 0.0, 0.3765], ["Ga", 0.1667, 0.3333, 0.3765], ["Ga", 0.3333, 0.6667, 0.3765], ["Ga", 0.3333, 0.1667, 0.3765], ["Ga", 0.5, 0.5, 0.3765], ["Ga", 0.6667, 0.8333, 0.3765], ["Ga", 0.5, 0.0, 0.3765], ["Ga", 0.6667, 0.3333, 0.3765], ["Ga", 0.8333, 0.6667, 0.3765], ["Ga", 0.8333, 0.1667, 0.3765], ["N", 0.1667, 0.6667, 0.3628], ["N", 0.3333, 1.0, 0.3628], ["N", 0.1667, 0.1667, 0.3628], ["N", 0.3333, 0.5, 0.3628], ["N", 0.5, 0.8333, 0.3628], ["N", 0.5, 0.3333, 0.3628], ["N", 0.6667, 0.6667, 0.3628], ["N", 0.8333, 1.0, 0.3628], ["N", 0.6667, 0.1667, 0.3628], ["N", 0.8333, 0.5, 0.3628], ["N", 0.0, 0.8333, 0.3628], ["N", 1.0, 0.3333, 0.3628], ["H", 0.3333, 1.0, 0.3411], ["H", 0.1667, 0.1667, 0.3411], ["H", 0.3333, 0.5, 0.3411], ["H", 0.5, 0.8333, 0.3411], ["H", 0.6667, 0.6667, 0.3411], ["H", 0.6667, 0.1667, 0.3411], ["H", 0.8333, 0.5, 0.3411], ["H", 0.0, 0.8333, 0.3411], ["H", 1.0, 0.3333, 0.3411], ["Ga", 0.0087, 0.5076, 0.9992], ["Ga", 0.1706, 0.8445, 0.0006], ["Ga", 0.0041, 0.0008, 0.9999], ["Ga", 0.1717, 0.3388, 0.9999], ["Ga", 0.3416, 0.672, 0.0012], ["Ga", 0.3365, 0.1696, 0.9982], ["Ga", 0.5046, 0.5038, 0.9992], ["Ga", 0.6703, 0.8386, 0.002], ["Ga", 0.5037, 0.0066, 0.0006], ["Ga", 0.6698, 0.337, 0.0006], ["Ga", 0.8355, 0.6726, 0.0021], ["Ga", 0.8358, 0.1691, 0.0002], ["N", 0.1738, 0.6759, 0.013], ["N", 0.3406, 0.0084, 0.0145], ["N", 0.1704, 0.1701, 0.0125], ["N", 0.3385, 0.5027, 0.014], ["N", 0.5033, 0.8401, 0.0141], ["N", 0.5032, 0.337, 0.0132], ["N", 0.6664, 0.6689, 0.0144], ["N", 0.8377, 0.0044, 0.0143], ["N", 0.6715, 0.1718, 0.0141], ["N", 0.839, 0.5046, 0.0124], ["N", 0.0009, 0.8362, 0.0153], ["N", 0.0031, 0.3384, 0.0134], ["Ga", 0.1677, 0.6683, 0.055], ["Ga", 0.3346, 0.0016, 0.0554], ["Ga", 0.1676, 0.1669, 0.0547], ["Ga", 0.3342, 0.4999, 0.0554], ["Ga", 0.5002, 0.8345, 0.0557], ["Ga", 0.4998, 0.3334, 0.0549], ["Ga", 0.6659, 0.6663, 0.0557], ["Ga", 0.8343, 0.0009, 0.0555], ["Ga", 0.6673, 0.167, 0.0555], ["Ga", 0.8344, 0.5004, 0.055], ["Ga", 0.0005, 0.8343, 0.056], ["Ga", 0.0004, 0.3339, 0.055], ["N", 0.0, 0.5, 0.069], ["N", 0.1667, 0.8333, 0.069], ["N", 0.0, 0.0, 0.069], ["N", 0.1667, 0.3333, 0.069], ["N", 0.3333, 0.6667, 0.069], ["N", 0.3333, 0.1667, 0.069], ["N", 0.5, 0.5, 0.069], ["N", 0.6667, 0.8333, 0.069], ["N", 0.5, 0.0, 0.069], ["N", 0.6667, 0.3333, 0.069], ["N", 0.8333, 0.6667, 0.069], ["N", 0.8333, 0.1667, 0.069], ["Ga", 0.0, 0.5, 0.1107], ["Ga", 0.1667, 0.8333, 0.1107], ["Ga", 0.0, 0.0, 0.1107], ["Ga", 0.1667, 0.3333, 0.1107], ["Ga", 0.3333, 0.6667, 0.1107], ["Ga", 0.3333, 0.1667, 0.1107], ["Ga", 0.5, 0.5, 0.1107], ["Ga", 0.6667, 0.8333, 0.1107], ["Ga", 0.5, 0.0, 0.1107], ["Ga", 0.6667, 0.3333, 0.1107], ["Ga", 0.8333, 0.6667, 0.1107], ["Ga", 0.8333, 0.1667, 0.1107], ["N", 0.1667, 0.6667, 0.1243], ["N", 0.3333, 1.0, 0.1243], ["N", 0.1667, 0.1667, 0.1243], ["N", 0.3333, 0.5, 0.1243], ["N", 0.5, 0.8333, 0.1243], ["N", 0.5, 0.3333, 0.1243], ["N", 0.6667, 0.6667, 0.1243], ["N", 0.8333, 1.0, 0.1243], ["N", 0.6667, 0.1667, 0.1243], ["N", 0.8333, 0.5, 0.1243], ["N", 0.0, 0.8333, 0.1243], ["N", 1.0, 0.3333, 0.1243], ["Ga", 0.1667, 0.6667, 0.166], ["Ga", 0.3333, 1.0, 0.166], ["Ga", 0.1667, 0.1667, 0.166], ["Ga", 0.3333, 0.5, 0.166], ["Ga", 0.5, 0.8333, 0.166], ["Ga", 0.5, 0.3333, 0.166], ["Ga", 0.6667, 0.6667, 0.166], ["Ga", 0.8333, 1.0, 0.166], ["Ga", 0.6667, 0.1667, 0.166], ["Ga", 0.8333, 0.5, 0.166], ["Ga", 0.0, 0.8333, 0.166], ["Ga", 1.0, 0.3333, 0.166], ["N", 0.0, 0.5, 0.1796], ["N", 0.1667, 0.8333, 0.1796], ["N", 0.0, 0.0, 0.1796], ["N", 0.1667, 0.3333, 0.1796], ["N", 0.3333, 0.6667, 0.1796], ["N", 0.3333, 0.1667, 0.1796], ["N", 0.5, 0.5, 0.1796], ["N", 0.6667, 0.8333, 0.1796], ["N", 0.5, 0.0, 0.1796], ["N", 0.6667, 0.3333, 0.1796], ["N", 0.8333, 0.6667, 0.1796], ["N", 0.8333, 0.1667, 0.1796], ["Ga", 0.0, 0.5, 0.2213], ["Ga", 0.1667, 0.8333, 0.2213], ["Ga", 0.0, 0.0, 0.2213], ["Ga", 0.1667, 0.3333, 0.2213], ["Ga", 0.3333, 0.6667, 0.2213], ["Ga", 0.3333, 0.1667, 0.2213], ["Ga", 0.5, 0.5, 0.2213], ["Ga", 0.6667, 0.8333, 0.2213], ["Ga", 0.5, 0.0, 0.2213], ["Ga", 0.6667, 0.3333, 0.2213], ["Ga", 0.8333, 0.6667, 0.2213], ["Ga", 0.8333, 0.1667, 0.2213], ["N", 0.1667, 0.6667, 0.235], ["N", 0.3333, 1.0, 0.235], ["N", 0.1667, 0.1667, 0.235], ["N", 0.3333, 0.5, 0.235], ["N", 0.5, 0.8333, 0.235], ["N", 0.5, 0.3333, 0.235], ["N", 0.6667, 0.6667, 0.235], ["N", 0.8333, 1.0, 0.235], ["N", 0.6667, 0.1667, 0.235], ["N", 0.8333, 0.5, 0.235], ["N", 0.0, 0.8333, 0.235], ["N", 1.0, 0.3333, 0.235], ["H", 0.3333, 1.0, 0.2567], ["H", 0.1667, 0.1667, 0.2567], ["H", 0.3333, 0.5, 0.2567], ["H", 0.5, 0.8333, 0.2567], ["H", 0.6667, 0.6667, 0.2567], ["H", 0.6667, 0.1667, 0.2567], ["H", 0.8333, 0.5, 0.2567], ["H", 0.0, 0.8333, 0.2567], ["H", 1.0, 0.3333, 0.2567], ["O", 0.3681, 0.2008, 0.9582], ["O", 0.9284, 0.3898, 0.8532], ["O", 0.1953, 0.1466, 0.6864], ["Sn", 0.4562, 0.9744, 0.7087], ["Nb", 0.8865, 0.5543, 0.8172], ["Sn", 0.3317, 0.7872, 0.8908], ["N", 0.3963, 0.8305, 0.8491], ["N", 0.6332, 0.8927, 0.8142], ["Sn", 0.0627, 0.0589, 0.8764], ["O", 0.9762, 0.8264, 0.6838], ["N", 0.8231, 0.1737, 0.9592], ["O", 0.3561, 0.0628, 0.8264], ["Nb", 0.1538, 0.4579, 0.7083], ["Nb", 0.649, 0.9801, 0.773], ["N", 0.241, 0.9249, 0.879], ["N", 0.8114, 0.1451, 0.7485], ["O", 0.5121, 0.0021, 0.634], ["Sn", 0.7231, 0.69, 0.7693], ["O", 0.9818, 0.7939, 0.914], ["N", 0.2253, 0.0341, 0.8964], ["O", 0.4824, 0.0004, 0.7925], ["O", 0.5584, 0.9029, 0.9108], ["O", 0.7222, 0.3883, 0.8144], ["N", 0.9643, 0.3169, 0.6945], ["Nb", 0.6749, 0.1831, 0.94], ["O", 0.286, 0.4278, 0.6928], ["O", 0.6538, 0.4316, 0.9069], ["Nb", 0.5049, 0.3647, 0.9321], ["Nb", 0.6443, 0.4843, 0.6636], ["Nb", 0.2923, 0.8507, 0.8173], ["O", 0.1739, 0.8399, 0.6345], ["O", 0.7913, 0.6663, 0.6372], ["N", 0.2733, 0.5232, 0.8498], ["Sn", 0.9982, 0.1921, 0.9392], ["N", 0.1241, 0.6197, 0.8874], ["O", 0.6682, 0.3289, 0.96], ["Sn", 0.0371, 0.7446, 0.8738], ["Sn", 0.8454, 0.3356, 0.7648], ["Nb", 0.8249, 0.1325, 0.7075], ["N", 0.6982, 0.3683, 0.6413], ["O", 0.2929, 0.821, 0.9302], ["O", 0.0609, 0.5414, 0.9603], ["Sn", 0.7591, 0.7108, 0.8468], ["O", 0.8092, 0.1721, 0.6396], ["Nb", 0.9677, 0.6672, 0.7142], ["N", 0.1646, 0.8235, 0.7144], ["N", 0.8399, 0.5776, 0.8604], ["N", 0.245, 0.8738, 0.6894], ["O", 0.3658, 0.6505, 0.9622], ["O", 0.3628, 0.6257, 0.9104], ["N", 0.2298, 0.5078, 0.7476], ["O", 0.9712, 0.0093, 0.961], ["O", 0.6891, 0.8604, 0.6367], ["Sn", 0.1925, 0.9825, 0.748], ["O", 0.5059, 0.0356, 0.9612], ["O", 0.0825, 0.3682, 0.9103], ["O", 0.5433, 0.366, 0.6956], ["Sn", 0.3124, 0.0069, 0.938], ["N", 0.0355, 0.5322, 0.6384], ["N", 0.9526, 0.8701, 0.8578], ["O", 0.0137, 0.5368, 0.7349], ["O", 0.5279, 0.5, 0.9594], ["Sn", 0.415, 0.125, 0.8699], ["Sn", 0.3799, 0.4281, 0.8648], ["N", 0.3239, 0.7081, 0.7995], ["Nb", 0.8209, 0.8194, 0.6642], ["Sn", 0.7438, 0.3709, 0.8749], ["Sn", 0.3985, 0.4977, 0.7593], ["Nb", 0.6342, 0.9821, 0.6568], ["O", 0.7344, 0.8724, 0.7634], ["O", 0.6948, 0.7415, 0.9151], ["O", 0.7048, 0.3601, 0.7442], ["O", 0.858, 0.5285, 0.6865], ["O", 0.1551, 0.2559, 0.8649], ["Sn", 0.869, 0.3701, 0.6599], ["Sn", 0.1634, 0.6279, 0.7693], ["O", 0.6954, 0.6704, 0.685], ["O", 0.1657, 0.9278, 0.9675], ["O", 0.6551, 0.8401, 0.9629], ["O", 0.3412, 0.6909, 0.6343], ["O", 0.7743, 0.2626, 0.9066], ["Nb", 0.1982, 0.6936, 0.653], ["N", 0.4885, 0.4592, 0.6414], ["N", 0.9839, 0.4904, 0.7908], ["O", 0.5221, 0.908, 0.7428], ["O", 0.3462, 0.3087, 0.7463], ["O", 0.808, 0.9746, 0.6854], ["O", 0.4971, 0.8551, 0.6815], ["O", 0.8818, 0.711, 0.7425], ["O", 0.9394, 0.0417, 0.9098], ["Nb", 0.4721, 0.7192, 0.8258], ["O", 0.1583, 0.3259, 0.6371], ["O", 0.4885, 0.1564, 0.914], ["N", 0.8169, 0.6776, 0.8052], ["O", 0.5036, 0.2747, 0.782], ["O", 0.8373, 0.7126, 0.964], ["Nb", 0.8733, 0.8359, 0.9353], ["O", 0.1902, 0.8226, 0.7757], ["Sn", 0.2968, 0.3081, 0.6598], ["Nb", 0.5456, 0.1858, 0.8087], ["Nb", 0.5432, 0.7565, 0.9307], ["O", 0.3083, 0.147, 0.6369], ["O", 0.9924, 0.9608, 0.638], ["Nb", 0.5115, 0.3008, 0.7356], ["O", 0.463, 0.3132, 0.8536], ["O", 0.5852, 0.5452, 0.7434], ["O", 0.383, 0.3769, 0.907], ["O", 0.7272, 0.1736, 0.7972], ["O", 0.5108, 0.611, 0.7921], ["O", 0.0982, 0.723, 0.8307], ["N", 0.5537, 0.6357, 0.8539], ["Nb", 0.1943, 0.5237, 0.9401], ["Nb", 0.1029, 0.4502, 0.8711], ["N", 0.6131, 0.1813, 0.8533], ["Sn", 0.7479, 0.0851, 0.8416], ["Sn", 0.1633, 0.9837, 0.6628], ["N", 0.663, 0.1187, 0.6918], ["N", 0.4137, 0.104, 0.732], ["O", 0.187, 0.6189, 0.6902], ["N", 0.1669, 0.3558, 0.9596]]}, "structure_after_r2scan": {"lattice_angstrom": [[9.567, 5.524, 0.0], [-9.567, 5.524, 0.0], [0.0, 0.0, 46.934]], "sites_fractional": [["Ga", 0.0045, 0.5036, 0.5975], ["Ga", 0.1663, 0.8342, 0.5944], ["Ga", 0.0014, 0.9984, 0.5992], ["Ga", 0.1648, 0.3308, 0.5985], ["Ga", 0.3373, 0.6663, 0.5949], ["Ga", 0.3325, 0.1639, 0.5979], ["Ga", 0.4967, 0.4935, 0.6007], ["Ga", 0.6687, 0.8323, 0.5962], ["Ga", 0.5009, 0.0013, 0.5948], ["Ga", 0.6691, 0.3339, 0.6007], ["Ga", 0.8301, 0.664, 0.598], ["Ga", 0.8328, 0.1678, 0.5995], ["N", 0.17, 0.6684, 0.5827], ["N", 0.3339, 0.0003, 0.5831], ["N", 0.1653, 0.1635, 0.5842], ["N", 0.3344, 0.4971, 0.5845], ["N", 0.5039, 0.8342, 0.583], ["N", 0.5014, 0.3307, 0.5852], ["N", 0.6613, 0.6618, 0.5846], ["N", 0.8365, 0.0025, 0.5851], ["N", 0.6691, 0.17, 0.5841], ["N", 0.835, 0.5008, 0.5846], ["N", 0.9966, 0.8306, 0.5839], ["N", 0.9987, 0.3327, 0.5848], ["Ga", 0.1665, 0.6663, 0.5417], ["Ga", 0.3336, 0.001, 0.5418], ["Ga", 0.1662, 0.166, 0.5429], ["Ga", 0.3339, 0.4986, 0.5428], ["Ga", 0.5008, 0.8335, 0.5417], ["Ga", 0.5009, 0.3333, 0.5434], ["Ga", 0.6652, 0.665, 0.5428], ["Ga", 0.8347, 0.0015, 0.543], ["Ga", 0.6682, 0.1688, 0.5428], ["Ga", 0.8332, 0.4999, 0.543], ["Ga", 0.9985, 0.833, 0.5424], ["Ga", 0.9997, 0.3329, 0.543], ["N", 0.0, 0.5, 0.5288], ["N", 0.1667, 0.8333, 0.5288], ["N", 0.0, 0.0, 0.5288], ["N", 0.1667, 0.3333, 0.5288], ["N", 0.3333, 0.6667, 0.5288], ["N", 0.3333, 0.1667, 0.5288], ["N", 0.5, 0.5, 0.5288], ["N", 0.6667, 0.8333, 0.5288], ["N", 0.5, 0.0, 0.5288], ["N", 0.6667, 0.3333, 0.5288], ["N", 0.8333, 0.6667, 0.5288], ["N", 0.8333, 0.1667, 0.5288], ["Ga", 0.0, 0.5, 0.4871], ["Ga", 0.1667, 0.8333, 0.4871], ["Ga", 0.0, 0.0, 0.4871], ["Ga", 0.1667, 0.3333, 0.4871], ["Ga", 0.3333, 0.6667, 0.4871], ["Ga", 0.3333, 0.1667, 0.4871], ["Ga", 0.5, 0.5, 0.4871], ["Ga", 0.6667, 0.8333, 0.4871], ["Ga", 0.5, 0.0, 0.4871], ["Ga", 0.6667, 0.3333, 0.4871], ["Ga", 0.8333, 0.6667, 0.4871], ["Ga", 0.8333, 0.1667, 0.4871], ["N", 0.1667, 0.6667, 0.4735], ["N", 0.3333, 1.0, 0.4735], ["N", 0.1667, 0.1667, 0.4735], ["N", 0.3333, 0.5, 0.4735], ["N", 0.5, 0.8333, 0.4735], ["N", 0.5, 0.3333, 0.4735], ["N", 0.6667, 0.6667, 0.4735], ["N", 0.8333, 1.0, 0.4735], ["N", 0.6667, 0.1667, 0.4735], ["N", 0.8333, 0.5, 0.4735], ["N", 0.0, 0.8333, 0.4735], ["N", 1.0, 0.3333, 0.4735], ["Ga", 0.1667, 0.6667, 0.4318], ["Ga", 0.3333, 1.0, 0.4318], ["Ga", 0.1667, 0.1667, 0.4318], ["Ga", 0.3333, 0.5, 0.4318], ["Ga", 0.5, 0.8333, 0.4318], ["Ga", 0.5, 0.3333, 0.4318], ["Ga", 0.6667, 0.6667, 0.4318], ["Ga", 0.8333, 1.0, 0.4318], ["Ga", 0.6667, 0.1667, 0.4318], ["Ga", 0.8333, 0.5, 0.4318], ["Ga", 0.0, 0.8333, 0.4318], ["Ga", 1.0, 0.3333, 0.4318], ["N", 0.0, 0.5, 0.4182], ["N", 0.1667, 0.8333, 0.4182], ["N", 0.0, 0.0, 0.4182], ["N", 0.1667, 0.3333, 0.4182], ["N", 0.3333, 0.6667, 0.4182], ["N", 0.3333, 0.1667, 0.4182], ["N", 0.5, 0.5, 0.4182], ["N", 0.6667, 0.8333, 0.4182], ["N", 0.5, 0.0, 0.4182], ["N", 0.6667, 0.3333, 0.4182], ["N", 0.8333, 0.6667, 0.4182], ["N", 0.8333, 0.1667, 0.4182], ["Ga", 0.0, 0.5, 0.3765], ["Ga", 0.1667, 0.8333, 0.3765], ["Ga", 0.0, 0.0, 0.3765], ["Ga", 0.1667, 0.3333, 0.3765], ["Ga", 0.3333, 0.6667, 0.3765], ["Ga", 0.3333, 0.1667, 0.3765], ["Ga", 0.5, 0.5, 0.3765], ["Ga", 0.6667, 0.8333, 0.3765], ["Ga", 0.5, 0.0, 0.3765], ["Ga", 0.6667, 0.3333, 0.3765], ["Ga", 0.8333, 0.6667, 0.3765], ["Ga", 0.8333, 0.1667, 0.3765], ["N", 0.1667, 0.6667, 0.3628], ["N", 0.3333, 1.0, 0.3628], ["N", 0.1667, 0.1667, 0.3628], ["N", 0.3333, 0.5, 0.3628], ["N", 0.5, 0.8333, 0.3628], ["N", 0.5, 0.3333, 0.3628], ["N", 0.6667, 0.6667, 0.3628], ["N", 0.8333, 1.0, 0.3628], ["N", 0.6667, 0.1667, 0.3628], ["N", 0.8333, 0.5, 0.3628], ["N", 0.0, 0.8333, 0.3628], ["N", 1.0, 0.3333, 0.3628], ["H", 0.3333, 1.0, 0.3411], ["H", 0.1667, 0.1667, 0.3411], ["H", 0.3333, 0.5, 0.3411], ["H", 0.5, 0.8333, 0.3411], ["H", 0.6667, 0.6667, 0.3411], ["H", 0.6667, 0.1667, 0.3411], ["H", 0.8333, 0.5, 0.3411], ["H", 0.0, 0.8333, 0.3411], ["H", 1.0, 0.3333, 0.3411], ["Ga", 0.0055, 0.5047, 0.9994], ["Ga", 0.17, 0.8387, 0.9989], ["Ga", 0.9995, 0.9996, 0.0008], ["Ga", 0.1716, 0.3408, 0.9991], ["Ga", 0.3381, 0.67, 0.0002], ["Ga", 0.3359, 0.169, 0.9985], ["Ga", 0.5046, 0.5009, 0.0001], ["Ga", 0.6666, 0.8354, 0.0026], ["Ga", 0.5018, 0.0034, 0.0007], ["Ga", 0.6664, 0.3317, 0.9989], ["Ga", 0.8336, 0.6711, 0.0012], ["Ga", 0.8353, 0.1684, 0.0002], ["N", 0.1709, 0.6715, 0.0131], ["N", 0.3358, 0.0045, 0.0136], ["N", 0.1689, 0.1699, 0.0123], ["N", 0.3389, 0.5034, 0.0135], ["N", 0.4996, 0.8366, 0.0144], ["N", 0.5021, 0.3329, 0.0136], ["N", 0.6659, 0.6678, 0.0148], ["N", 0.8345, 0.0023, 0.0146], ["N", 0.6696, 0.169, 0.0139], ["N", 0.8348, 0.5015, 0.0116], ["N", 0.0028, 0.8354, 0.014], ["N", 0.0021, 0.3371, 0.0135], ["Ga", 0.1675, 0.6679, 0.0549], ["Ga", 0.3335, 0.0008, 0.055], ["Ga", 0.1676, 0.1675, 0.0546], ["Ga", 0.3342, 0.5003, 0.0551], ["Ga", 0.4994, 0.8338, 0.0557], ["Ga", 0.5, 0.3327, 0.055], ["Ga", 0.666, 0.6663, 0.0558], ["Ga", 0.8337, 0.0008, 0.0557], ["Ga", 0.6671, 0.167, 0.0552], ["Ga", 0.8334, 0.4997, 0.0546], ["Ga", 0.0009, 0.8339, 0.0553], ["Ga", 0.0004, 0.3339, 0.055], ["N", 0.0, 0.5, 0.069], ["N", 0.1667, 0.8333, 0.069], ["N", 0.0, 0.0, 0.069], ["N", 0.1667, 0.3333, 0.069], ["N", 0.3333, 0.6667, 0.069], ["N", 0.3333, 0.1667, 0.069], ["N", 0.5, 0.5, 0.069], ["N", 0.6667, 0.8333, 0.069], ["N", 0.5, 0.0, 0.069], ["N", 0.6667, 0.3333, 0.069], ["N", 0.8333, 0.6667, 0.069], ["N", 0.8333, 0.1667, 0.069], ["Ga", 0.0, 0.5, 0.1107], ["Ga", 0.1667, 0.8333, 0.1107], ["Ga", 0.0, 0.0, 0.1107], ["Ga", 0.1667, 0.3333, 0.1107], ["Ga", 0.3333, 0.6667, 0.1107], ["Ga", 0.3333, 0.1667, 0.1107], ["Ga", 0.5, 0.5, 0.1107], ["Ga", 0.6667, 0.8333, 0.1107], ["Ga", 0.5, 0.0, 0.1107], ["Ga", 0.6667, 0.3333, 0.1107], ["Ga", 0.8333, 0.6667, 0.1107], ["Ga", 0.8333, 0.1667, 0.1107], ["N", 0.1667, 0.6667, 0.1243], ["N", 0.3333, 1.0, 0.1243], ["N", 0.1667, 0.1667, 0.1243], ["N", 0.3333, 0.5, 0.1243], ["N", 0.5, 0.8333, 0.1243], ["N", 0.5, 0.3333, 0.1243], ["N", 0.6667, 0.6667, 0.1243], ["N", 0.8333, 1.0, 0.1243], ["N", 0.6667, 0.1667, 0.1243], ["N", 0.8333, 0.5, 0.1243], ["N", 0.0, 0.8333, 0.1243], ["N", 1.0, 0.3333, 0.1243], ["Ga", 0.1667, 0.6667, 0.166], ["Ga", 0.3333, 1.0, 0.166], ["Ga", 0.1667, 0.1667, 0.166], ["Ga", 0.3333, 0.5, 0.166], ["Ga", 0.5, 0.8333, 0.166], ["Ga", 0.5, 0.3333, 0.166], ["Ga", 0.6667, 0.6667, 0.166], ["Ga", 0.8333, 1.0, 0.166], ["Ga", 0.6667, 0.1667, 0.166], ["Ga", 0.8333, 0.5, 0.166], ["Ga", 0.0, 0.8333, 0.166], ["Ga", 1.0, 0.3333, 0.166], ["N", 0.0, 0.5, 0.1796], ["N", 0.1667, 0.8333, 0.1796], ["N", 0.0, 0.0, 0.1796], ["N", 0.1667, 0.3333, 0.1796], ["N", 0.3333, 0.6667, 0.1796], ["N", 0.3333, 0.1667, 0.1796], ["N", 0.5, 0.5, 0.1796], ["N", 0.6667, 0.8333, 0.1796], ["N", 0.5, 0.0, 0.1796], ["N", 0.6667, 0.3333, 0.1796], ["N", 0.8333, 0.6667, 0.1796], ["N", 0.8333, 0.1667, 0.1796], ["Ga", 0.0, 0.5, 0.2213], ["Ga", 0.1667, 0.8333, 0.2213], ["Ga", 0.0, 0.0, 0.2213], ["Ga", 0.1667, 0.3333, 0.2213], ["Ga", 0.3333, 0.6667, 0.2213], ["Ga", 0.3333, 0.1667, 0.2213], ["Ga", 0.5, 0.5, 0.2213], ["Ga", 0.6667, 0.8333, 0.2213], ["Ga", 0.5, 0.0, 0.2213], ["Ga", 0.6667, 0.3333, 0.2213], ["Ga", 0.8333, 0.6667, 0.2213], ["Ga", 0.8333, 0.1667, 0.2213], ["N", 0.1667, 0.6667, 0.235], ["N", 0.3333, 1.0, 0.235], ["N", 0.1667, 0.1667, 0.235], ["N", 0.3333, 0.5, 0.235], ["N", 0.5, 0.8333, 0.235], ["N", 0.5, 0.3333, 0.235], ["N", 0.6667, 0.6667, 0.235], ["N", 0.8333, 1.0, 0.235], ["N", 0.6667, 0.1667, 0.235], ["N", 0.8333, 0.5, 0.235], ["N", 0.0, 0.8333, 0.235], ["N", 1.0, 0.3333, 0.235], ["H", 0.3333, 1.0, 0.2567], ["H", 0.1667, 0.1667, 0.2567], ["H", 0.3333, 0.5, 0.2567], ["H", 0.5, 0.8333, 0.2567], ["H", 0.6667, 0.6667, 0.2567], ["H", 0.6667, 0.1667, 0.2567], ["H", 0.8333, 0.5, 0.2567], ["H", 0.0, 0.8333, 0.2567], ["H", 1.0, 0.3333, 0.2567], ["O", 0.3554, 0.174, 0.9583], ["O", 0.9219, 0.3934, 0.8514], ["O", 0.1965, 0.1464, 0.6866], ["Sn", 0.4578, 0.9738, 0.7086], ["Nb", 0.8841, 0.5395, 0.8176], ["Sn", 0.2988, 0.7311, 0.8829], ["N", 0.4248, 0.8427, 0.8495], ["N", 0.6386, 0.8918, 0.8119], ["Sn", 0.0466, 0.0351, 0.8756], ["O", 0.9775, 0.8165, 0.6828], ["N", 0.8318, 0.1717, 0.9593], ["O", 0.3454, 0.0547, 0.8283], ["Nb", 0.1487, 0.4582, 0.7088], ["Nb", 0.6491, 0.9802, 0.7728], ["N", 0.2085, 0.8733, 0.8741], ["N", 0.8192, 0.1449, 0.747], ["O", 0.5124, 0.9945, 0.6338], ["Sn", 0.7316, 0.6934, 0.7682], ["O", 0.9454, 0.7803, 0.9131], ["N", 0.2262, 0.9938, 0.8892], ["O", 0.4768, 0.9902, 0.7948], ["O", 0.6315, 0.9841, 0.9161], ["O", 0.7158, 0.3791, 0.814], ["N", 0.9652, 0.3145, 0.6933], ["Nb", 0.6855, 0.1641, 0.9372], ["O", 0.2811, 0.4316, 0.6922], ["O", 0.6446, 0.4228, 0.9066], ["Nb", 0.5045, 0.3471, 0.9343], ["Nb", 0.643, 0.4787, 0.6642], ["Nb", 0.28, 0.8488, 0.8217], ["O", 0.1755, 0.837, 0.6345], ["O", 0.7916, 0.663, 0.6367], ["N", 0.2594, 0.5079, 0.8562], ["Sn", 0.0081, 0.1842, 0.9404], ["N", 0.1042, 0.579, 0.8964], ["O", 0.6513, 0.3004, 0.9592], ["Sn", 0.0087, 0.712, 0.8786], ["Sn", 0.8454, 0.3347, 0.7621], ["Nb", 0.8284, 0.1288, 0.7067], ["N", 0.6965, 0.3632, 0.641], ["O", 0.3633, 0.8388, 0.9202], ["O", 0.0488, 0.5315, 0.9601], ["Sn", 0.7591, 0.7069, 0.8444], ["O", 0.8079, 0.1676, 0.6396], ["Nb", 0.974, 0.6663, 0.7136], ["N", 0.166, 0.824, 0.7146], ["N", 0.8244, 0.5659, 0.8604], ["N", 0.2482, 0.8738, 0.6895], ["O", 0.35, 0.6624, 0.9603], ["O", 0.3921, 0.6344, 0.9076], ["N", 0.2343, 0.517, 0.7474], ["O", 0.9736, 0.0004, 0.9616], ["O", 0.6897, 0.8547, 0.6365], ["Sn", 0.1952, 0.9789, 0.7497], ["O", 0.5049, 0.0105, 0.9609], ["O", 0.079, 0.3463, 0.9105], ["O", 0.5378, 0.3599, 0.6951], ["Sn", 0.3306, 0.9915, 0.9369], ["N", 0.0333, 0.5285, 0.6378], ["N", 0.9503, 0.8557, 0.8554], ["O", 0.0059, 0.5235, 0.7355], ["O", 0.5269, 0.4779, 0.9617], ["Sn", 0.4071, 0.1491, 0.8697], ["Sn", 0.4131, 0.4791, 0.8751], ["N", 0.3146, 0.6997, 0.8024], ["Nb", 0.8212, 0.8142, 0.6639], ["Sn", 0.7389, 0.3647, 0.8748], ["Sn", 0.4029, 0.5033, 0.7572], ["Nb", 0.6338, 0.9755, 0.657], ["O", 0.7358, 0.8719, 0.7616], ["O", 0.6692, 0.7602, 0.9151], ["O", 0.6985, 0.3563, 0.7434], ["O", 0.8544, 0.5232, 0.6861], ["O", 0.0548, 0.2096, 0.862], ["Sn", 0.8671, 0.368, 0.66], ["Sn", 0.1614, 0.6235, 0.7718], ["O", 0.6957, 0.6652, 0.6848], ["O", 0.1726, 0.8647, 0.9605], ["O", 0.6501, 0.8392, 0.9637], ["O", 0.3375, 0.6842, 0.6342], ["O", 0.7851, 0.2705, 0.9059], ["Nb", 0.1951, 0.6888, 0.6526], ["N", 0.4896, 0.4576, 0.6414], ["N", 0.9776, 0.4796, 0.7905], ["O", 0.5189, 0.9068, 0.7432], ["O", 0.3457, 0.3123, 0.7453], ["O", 0.81, 0.9694, 0.6847], ["O", 0.4974, 0.8495, 0.6817], ["O", 0.8904, 0.7107, 0.7421], ["O", 0.9395, 0.0301, 0.911], ["Nb", 0.4774, 0.7192, 0.8221], ["O", 0.159, 0.3213, 0.6368], ["O", 0.4835, 0.1561, 0.9136], ["N", 0.815, 0.6652, 0.804], ["O", 0.49, 0.262, 0.7817], ["O", 0.8185, 0.7068, 0.9637], ["Nb", 0.8433, 0.8296, 0.9354], ["O", 0.1943, 0.8215, 0.7785], ["Sn", 0.2983, 0.3084, 0.6602], ["Nb", 0.5448, 0.1806, 0.8077], ["Nb", 0.5298, 0.8033, 0.9322], ["O", 0.3085, 0.1449, 0.637], ["O", 0.9942, 0.9587, 0.6382], ["Nb", 0.5055, 0.2944, 0.7356], ["O", 0.4306, 0.3271, 0.8554], ["O", 0.5901, 0.5512, 0.7423], ["O", 0.3722, 0.359, 0.9106], ["O", 0.7133, 0.1751, 0.7915], ["O", 0.5107, 0.6097, 0.7911], ["O", 0.0929, 0.6996, 0.8318], ["N", 0.56, 0.6502, 0.8532], ["Nb", 0.1787, 0.5226, 0.9377], ["Nb", 0.076, 0.3923, 0.8699], ["N", 0.5957, 0.1843, 0.8533], ["Sn", 0.6735, 0.0232, 0.8518], ["Sn", 0.165, 0.9825, 0.6632], ["N", 0.6632, 0.1121, 0.6917], ["N", 0.41, 0.0998, 0.7317], ["O", 0.1623, 0.6121, 0.6902], ["N", 0.1677, 0.3595, 0.9589]]}, "definitions": "The barrier for holes is the channel's valence edge less the insulator's, and that for electrons is the insulator's conduction edge less the channel's. By our own rule, the glass's valence edge passes over one filled level for every 20 anions, which in oxides usually puts it 0.2 to 0.7 eV under the highest, and with nitrogen can put it further. Its conduction edge passes over up to as many empty levels that are spread over fewer than ten atoms.", "run_times": ["r²SCAN and HSE06 on the channel's crystal (4 atoms): 11 s on 16 vCPUs (Intel Xeon).", "melt, quench and vibrations of the glass with PET-MAD, 6 runs (106 atoms): 1,125 to 1,797 s each on 4 vCPUs (AMD EPYC, Intel Xeon).", "r²SCAN relaxation of the glass in the DFT code, 6 runs (106 atoms): 286 to 927 s each on 16 vCPUs (AMD EPYC, Intel Xeon).", "levels of the glass in the DFT code, once with HSE06 and twice with dielectric-dependent PBE0, 6 runs (106 atoms): 272 to 722 s each on 16 vCPUs (AMD EPYC, Intel Xeon).", "melt and quench of the insulator on the channel with PET-MAD, 10 runs (288 atoms): 633 to 1,055 s each on 16 vCPUs (AMD EPYC, Intel Xeon).", "r²SCAN relaxation of the stack in the DFT code, 10 runs (378 atoms): 622 to 1,658 s each on 16 vCPUs (AMD EPYC, Intel Xeon)."]}